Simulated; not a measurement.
{"formula": "CsCeSiSe4", "space_group": "P2_12_12_1", "property": "refractive index and optical absorption", "method": {"name": "r²SCAN+rVV10 by independent particles, moved to HSE06's gap, without excitons, local fields, phonons or spin–orbit coupling", "program": "dft", "known_error": "We have no test on magnets, and in our tests on 54 other crystals with direct gaps over 1.2 eV, it missed the refractive index measured below the gap by 3% on average."}, "notes": ["Spin–orbit coupling, which is left out, splits a partly filled f shell, and may change the gap and this spectrum markedly.", "The onsets share the error of HSE06's gap. We have no test on such magnets, and in our tests on 44 magnetic insulators of 3d metals HSE06 missed the measured gap by 0.7 eV on average.", "Coordinates of k are in the reciprocal axes of the conventional cell.", "The remaining notes are on the crystal's structure and ground state.", "r²SCAN leaves the 4f electron of trivalent Ce at the Fermi level, which can make an insulator a metal. A partly filled 4f shell has several states in r²SCAN, and a calculation can end in one that is up to 0.1 eV per atom above the lowest.", "r²SCAN+rVV10 can choose the wrong magnetic order, or give one to a crystal that really has none."], "caution": "Some of these results are doubtful; see the notes after them.", "structure": {"cell": {"a": 6.703, "b": 7.066, "c": 18.278}, "sites": [["Cs", "4a", -0.0024, 0.0081, 0.0329], ["Ce", "4a", 0.2084, 0.5198, 0.7256], ["Si", "4a", 0.214, 0.0169, 0.3383], ["Se", "4a", 0.0519, 0.5135, 0.087], ["Se", "4a", 0.067, 0.7438, 0.8604], ["Se", "4a", 0.1037, 0.2525, 0.8533], ["Se", "4a", 0.1228, 0.0594, 0.2196]], "relaxed_in": "r²SCAN+rVV10", "starting_structure": "a calculated one from the Materials Project"}, "values": {"refractive_index_at_long_wavelengths": 2.12, "electronic_permittivity": 4.48, "refractive_index_at_589_nm": 2.18, "refractive_index_at_589_nm_by_polarisation": {"along a": 2.22, "along b": 2.19, "along c": 2.13}, "birefringence_at_long_wavelengths": 0.069, "birefringence_at_589_nm": 0.084, "abbe_number": 25, "onset_of_direct_absorption_at_1_per_μm_eV": 3.17, "onset_above_band_gap_eV": 0.1, "onset_of_direct_absorption_at_10_per_μm_eV": 5.11, "direct_absorption_at_589_nm_per_μm": 0, "efficiency_of_an_ideal_solar_cell_0.5_μm_thick_by_direct_absorption_percent": 1.2}, "ground_state": {"method": "r²SCAN+rVV10", "program": "dft", "energy_above_hull_meV_per_atom": 0, "magnetic_order": "ferromagnetic", "kind_of_order_is_decided_in_this_method": false}, "notes_on_the_results": {"notes": ["Every transition is moved up by 2.19 eV, which makes the least direct gap 3.17 eV, as in HSE06. The band gap in HSE06 is 3.07 eV, and without phonons nothing is absorbed between the two.", "The transition across r²SCAN+rVV10's least direct gap, at a point near k = (0.12, 0, 0.08), is weak: its Kane energy 2|p|²/m is 0.01 eV, as a mean over polarisations (0.00 along a, 0.03 along b and 0.00 along c). Several states lie at each end, and the Kane energy is summed over those at one end. The first transition at that point whose mean Kane energy is 1 eV or more lies 1.94 eV higher.", "Some polarisation reaches 1 per μm at 3.17 eV, but from 3.37 to 3.83 eV none does, and only at 4.39 eV do they all. By axis, it is first reached at 3.20 eV along a, 3.17 eV along b and 4.39 eV along c. In between, the strongest absorption falls back to 0.00 per μm, at 3.56 eV.", "Up to 10 eV, the mean ε₂, smoothed by 0.1 eV, has a peak of 8.3 at 8.6 eV.", "Sunlight (AM1.5G) offers 1.5 mA/cm² above the band gap of 3.07 eV, of which a film 500 nm thick on a mirror, with no reflection at its front, absorbs 0.5 by direct transitions. With only the radiative loss of a perfect absorber with that gap, a film's efficiency would be 1.2%. That is as uncertain as the absorption near the edge.", "The shift exceeds the gap that it corrects, so the strength of the absorption near the edge is uncertain. Where that absorption is strong, the index is uncertain too, even at long wavelengths. In a magnet one shift for all transitions is crude, and those within an ion's own shell, which colour many such crystals, are missing. r²SCAN+rVV10 misplaces the f levels of Ce, so the transitions from or to them are unreliable.", "A weaker band lies below the main absorption, and the onset at 1 per μm may be either's.", "The remaining notes are on the crystal's structure and ground state.", "The magnetic order is undecided, since the lowest states are too close to rank with confidence.", "Beside the open 4f shell of trivalent Ce, the gap in r²SCAN+rVV10 usually opens at the 4f levels, and one of this size was typically a third of HSE06's in our tests."]}, "run_times": {"this_property": ["HSE06 single point with band energies (28 atoms, 12 k-points, bands at 7 k-points, spin-polarised): 2.2 h on 32 vCPUs (AMD EPYC).", "r²SCAN+rVV10 single point with independent-particle optics, with its SCF unconverged, 4 runs (28 atoms, 60 k-points, spin-polarised): from 21 min to 41 min (both of those: 198 empty bands) on 16 vCPUs (AMD EPYC), summing to 1.9 h.", "r²SCAN+rVV10 single point with independent-particle optics, 2 runs (28 atoms, 60 k-points, spin-polarised): 17 min (1 k-point for the optics, 93 empty bands) and 74 min (198 empty bands, k·p interpolation between the k-points) on 32 vCPUs.", "Together these used 150 vCPU-hours."]}}